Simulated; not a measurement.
{"material": "amorphous Ho₀.₆Ge₀.₄O₁.₇ on 4H-SiC", "family": "amorphous insulators on GaN and silicon carbide", "design": {"channel": "4H-SiC", "host": "Ho", "guest": "Ge", "share": 0.4, "nitrogen": 0}, "what": "one periodic stack of amorphous Ho₀.₆Ge₀.₄O₁.₇ and 4H-SiC(0001), with two interfaces", "formula": "Ho22C120Ge15H24O75Si120", "method": "Quenched from the melt with the learned potential PET-MAD, and partly relaxed in r²SCAN (our DFT code) with the channel's inner planes held. The barriers use this stack's line-up, HSE06 edges for the channel, and dielectric-dependent PBE0 edges for the vibrating glass. The channel is two mirrored halves, whose backs are capped with hydrogen and face each other across a gap.", "check_against_measurements": {"summary": "Barriers for holes were compared with 18 photoemission values from three groups, mostly of simple oxides on GaN. A change of insulator within one group's values was 0.63 eV off, against 1.03 eV for predicting no change, but among the metal oxides alone it was hardly better than predicting no change. Barriers for electrons failed the same check (1.6 eV off, no better than no change), and oxynitrides, the interface's own dipole and the other properties are unchecked.", "properties": {"barrier for holes": {"bar": "missed, with an error in a change of 0.63 eV, where 0.5 was allowed and predicting no change gives 1.03", "least_change_taken_as_resolved": "0.65 eV"}}, "failed": {"barrier for electrons": "an error in a change of 1.63 eV, against a bar of 0.50 and 1.60 for predicting no change"}}, "known_limit": "Against 12 measured cases on GaN and SiC, ten of this method's conduction edges were within about 0.8 eV, as often high as low. MgO's was about 3 eV too low, and that of an oxide of Al and Ti 1.5 eV too high. So a change in the barrier for electrons between insulators was no better than predicting none. Where our DFT code holds a lanthanide's 4f shell in the core, it uses pslibrary's PAW files with an added f projector. That projector was set by agreement with VASP, so a repeat in VASP isn't wholly independent.", "caveats": ["The learned potential treated Ho as Y. DFT has Ho with its 4f shell in the core, so the edges leave out any 4f levels.", "By our own rule, a cell is partly crystallised if its cations' strongest Bragg peak is over half a perfect crystal's. Glassy ones have 0.15 to 0.4 of it, and some lie between.", "The hybrid's gaps of these glasses can miss those of real films by about 2 eV either way. Silica's is 9.9 eV against a measured 8.9 (Afanas'ev and Stesmans, 2000), and MgO's barriers on GaN are 2.3 eV for holes and 0.1 for electrons, against a measured 1.2 and 2.8 (Supardan and colleagues, 2019)."], "quench_ps": 13.8, "partly_crystallised": false, "strongest_bragg_peak_of_the_cations": 0.342, "barriers_ev": {"electrons": -0.194, "holes": 2.711}, "r2scan_gap_at_one_k_point_ev": 2.235, "largest_force_left_ev_angstrom": 0.059, "structure_from_learned_potential": {"lattice_angstrom": [[9.228, 5.328, 0.0], [-9.228, 5.328, 0.0], [0.0, 0.0, 45.72]], "sites_fractional": [["Si", 0.0015, 0.5053, 0.5971], ["Si", 0.1721, 0.8395, 0.5989], ["Si", 0.999, 0.0015, 0.5989], ["Si", 0.1625, 0.3351, 0.6014], ["Si", 0.3354, 0.676, 0.6017], ["Si", 0.3343, 0.1711, 0.5999], ["Si", 0.5041, 0.5032, 0.6004], ["Si", 0.6659, 0.831, 0.5985], ["Si", 0.5012, 0.0047, 0.5977], ["Si", 0.6694, 0.3345, 0.6], ["Si", 0.8331, 0.6687, 0.599], ["Si", 0.8327, 0.1658, 0.598], ["C", 0.1695, 0.671, 0.5856], ["C", 0.335, 0.005, 0.5845], ["C", 0.1661, 0.1714, 0.5862], ["C", 0.3332, 0.5036, 0.589], ["C", 0.5002, 0.8355, 0.5855], ["C", 0.5033, 0.3365, 0.5864], ["C", 0.667, 0.6662, 0.5846], ["C", 0.8322, 0.0005, 0.5851], ["C", 0.6688, 0.1696, 0.5853], ["C", 0.833, 0.5018, 0.5854], ["C", 0.0018, 0.8347, 0.586], ["C", 0.9994, 0.335, 0.5853], ["Si", 0.1678, 0.6678, 0.5444], ["Si", 0.3333, 0.0009, 0.544], ["Si", 0.1665, 0.168, 0.5448], ["Si", 0.3331, 0.5007, 0.5456], ["Si", 0.4994, 0.8331, 0.5444], ["Si", 0.5008, 0.334, 0.5448], ["Si", 0.6665, 0.6661, 0.5441], ["Si", 0.8331, 0.0001, 0.5441], ["Si", 0.6669, 0.1673, 0.5441], ["Si", 0.8326, 0.5002, 0.5442], ["Si", 0.0004, 0.8335, 0.5445], ["Si", 0.0002, 0.3331, 0.5441], ["C", 0.1667, 0.5, 0.5307], ["C", 0.3333, 0.8333, 0.5307], ["C", 0.1667, 1.0, 0.5307], ["C", 0.3333, 0.3333, 0.5307], ["C", 0.5, 0.6667, 0.5307], ["C", 0.5, 0.1667, 0.5307], ["C", 0.6667, 0.5, 0.5307], ["C", 0.8333, 0.8333, 0.5307], ["C", 0.6667, 1.0, 0.5307], ["C", 0.8333, 0.3333, 0.5307], ["C", 0.0, 0.6667, 0.5307], ["C", 0.0, 0.1667, 0.5307], ["Si", 0.1667, 0.5, 0.4893], ["Si", 0.3333, 0.8333, 0.4893], ["Si", 0.1667, 1.0, 0.4893], ["Si", 0.3333, 0.3333, 0.4893], ["Si", 0.5, 0.6667, 0.4893], ["Si", 0.5, 0.1667, 0.4893], ["Si", 0.6667, 0.5, 0.4893], ["Si", 0.8333, 0.8333, 0.4893], ["Si", 0.6667, 1.0, 0.4893], ["Si", 0.8333, 0.3333, 0.4893], ["Si", 0.0, 0.6667, 0.4893], ["Si", 0.0, 0.1667, 0.4893], ["C", 0.1667, 0.6667, 0.4755], ["C", 0.3333, 0.0, 0.4755], ["C", 0.1667, 0.1667, 0.4755], ["C", 0.3333, 0.5, 0.4755], ["C", 0.5, 0.8333, 0.4755], ["C", 0.5, 0.3333, 0.4755], ["C", 0.6667, 0.6667, 0.4755], ["C", 0.8333, 0.0, 0.4755], ["C", 0.6667, 0.1667, 0.4755], ["C", 0.8333, 0.5, 0.4755], ["C", 0.0, 0.8333, 0.4755], ["C", 0.0, 0.3333, 0.4755], ["Si", 0.1667, 0.6667, 0.4342], ["Si", 0.3333, 0.0, 0.4342], ["Si", 0.1667, 0.1667, 0.4342], ["Si", 0.3333, 0.5, 0.4342], ["Si", 0.5, 0.8333, 0.4342], ["Si", 0.5, 0.3333, 0.4342], ["Si", 0.6667, 0.6667, 0.4342], ["Si", 0.8333, 0.0, 0.4342], ["Si", 0.6667, 0.1667, 0.4342], ["Si", 0.8333, 0.5, 0.4342], ["Si", 0.0, 0.8333, 0.4342], ["Si", 0.0, 0.3333, 0.4342], ["C", 1.0, 0.5, 0.4205], ["C", 0.1667, 0.8333, 0.4205], ["C", 0.0, 0.0, 0.4205], ["C", 0.1667, 0.3333, 0.4205], ["C", 0.3333, 0.6667, 0.4205], ["C", 0.3333, 0.1667, 0.4205], ["C", 0.5, 0.5, 0.4205], ["C", 0.6667, 0.8333, 0.4205], ["C", 0.5, 1.0, 0.4205], ["C", 0.6667, 0.3333, 0.4205], ["C", 0.8333, 0.6667, 0.4205], ["C", 0.8333, 0.1667, 0.4205], ["Si", 1.0, 0.5, 0.3791], ["Si", 0.1667, 0.8333, 0.3791], ["Si", 0.0, 0.0, 0.3791], ["Si", 0.1667, 0.3333, 0.3791], ["Si", 0.3333, 0.6667, 0.3791], ["Si", 0.3333, 0.1667, 0.3791], ["Si", 0.5, 0.5, 0.3791], ["Si", 0.6667, 0.8333, 0.3791], ["Si", 0.5, 1.0, 0.3791], ["Si", 0.6667, 0.3333, 0.3791], ["Si", 0.8333, 0.6667, 0.3791], ["Si", 0.8333, 0.1667, 0.3791], ["C", 0.1667, 0.6667, 0.3653], ["C", 0.3333, 0.0, 0.3653], ["C", 0.1667, 0.1667, 0.3653], ["C", 0.3333, 0.5, 0.3653], ["C", 0.5, 0.8333, 0.3653], ["C", 0.5, 0.3333, 0.3653], ["C", 0.6667, 0.6667, 0.3653], ["C", 0.8333, 0.0, 0.3653], ["C", 0.6667, 0.1667, 0.3653], ["C", 0.8333, 0.5, 0.3653], ["C", 0.0, 0.8333, 0.3653], ["C", 0.0, 0.3333, 0.3653], ["H", 0.1667, 0.6667, 0.3419], ["H", 0.3333, 0.0, 0.3419], ["H", 0.1667, 0.1667, 0.3419], ["H", 0.3333, 0.5, 0.3419], ["H", 0.5, 0.8333, 0.3419], ["H", 0.5, 0.3333, 0.3419], ["H", 0.6667, 0.6667, 0.3419], ["H", 0.8333, 0.0, 0.3419], ["H", 0.6667, 0.1667, 0.3419], ["H", 0.8333, 0.5, 0.3419], ["H", 0.0, 0.8333, 0.3419], ["H", 0.0, 0.3333, 0.3419], ["Si", 0.0089, 0.5018, 0.9998], ["Si", 0.1701, 0.8363, 0.0005], ["Si", 0.0012, 0.9987, 0.9996], ["Si", 0.1628, 0.3285, 0.9991], ["Si", 0.3404, 0.6714, 0.9994], ["Si", 0.3324, 0.1624, 0.0022], ["Si", 0.498, 0.4963, 0.9992], ["Si", 0.6676, 0.8368, 0.9989], ["Si", 0.5006, 0.0033, 0.0011], ["Si", 0.6635, 0.3299, 0.9989], ["Si", 0.8339, 0.6656, 0.9985], ["Si", 0.833, 0.1707, 0.9999], ["C", 0.1717, 0.67, 0.0133], ["C", 0.3331, 0.9989, 0.0155], ["C", 0.1653, 0.1646, 0.0138], ["C", 0.3319, 0.4983, 0.0126], ["C", 0.5036, 0.836, 0.0141], ["C", 0.4994, 0.332, 0.0137], ["C", 0.6667, 0.6667, 0.0123], ["C", 0.8357, 0.0017, 0.0125], ["C", 0.6675, 0.1689, 0.0143], ["C", 0.8355, 0.499, 0.012], ["C", 0.9994, 0.8321, 0.0131], ["C", 0.0014, 0.3339, 0.0141], ["Si", 0.1678, 0.6674, 0.0548], ["Si", 0.3332, 0.9995, 0.0559], ["Si", 0.1659, 0.1663, 0.0552], ["Si", 0.3329, 0.4996, 0.0545], ["Si", 0.5007, 0.8336, 0.055], ["Si", 0.5002, 0.3332, 0.0551], ["Si", 0.6666, 0.6668, 0.0544], ["Si", 0.8337, 0.0002, 0.0546], ["Si", 0.667, 0.1675, 0.0551], ["Si", 0.8337, 0.4997, 0.0543], ["Si", 0.9995, 0.8331, 0.0548], ["Si", 0.0002, 0.3336, 0.0551], ["C", 0.1667, 0.5, 0.0687], ["C", 0.3333, 0.8333, 0.0687], ["C", 0.1667, 1.0, 0.0687], ["C", 0.3333, 0.3333, 0.0687], ["C", 0.5, 0.6667, 0.0687], ["C", 0.5, 0.1667, 0.0687], ["C", 0.6667, 0.5, 0.0687], ["C", 0.8333, 0.8333, 0.0687], ["C", 0.6667, 1.0, 0.0687], ["C", 0.8333, 0.3333, 0.0687], ["C", 0.0, 0.6667, 0.0687], ["C", 0.0, 0.1667, 0.0687], ["Si", 0.1667, 0.5, 0.1101], ["Si", 0.3333, 0.8333, 0.1101], ["Si", 0.1667, 1.0, 0.1101], ["Si", 0.3333, 0.3333, 0.1101], ["Si", 0.5, 0.6667, 0.1101], ["Si", 0.5, 0.1667, 0.1101], ["Si", 0.6667, 0.5, 0.1101], ["Si", 0.8333, 0.8333, 0.1101], ["Si", 0.6667, 1.0, 0.1101], ["Si", 0.8333, 0.3333, 0.1101], ["Si", 0.0, 0.6667, 0.1101], ["Si", 0.0, 0.1667, 0.1101], ["C", 0.1667, 0.6667, 0.1239], ["C", 0.3333, 0.0, 0.1239], ["C", 0.1667, 0.1667, 0.1239], ["C", 0.3333, 0.5, 0.1239], ["C", 0.5, 0.8333, 0.1239], ["C", 0.5, 0.3333, 0.1239], ["C", 0.6667, 0.6667, 0.1239], ["C", 0.8333, 0.0, 0.1239], ["C", 0.6667, 0.1667, 0.1239], ["C", 0.8333, 0.5, 0.1239], ["C", 0.0, 0.8333, 0.1239], ["C", 0.0, 0.3333, 0.1239], ["Si", 0.1667, 0.6667, 0.1652], ["Si", 0.3333, 0.0, 0.1652], ["Si", 0.1667, 0.1667, 0.1652], ["Si", 0.3333, 0.5, 0.1652], ["Si", 0.5, 0.8333, 0.1652], ["Si", 0.5, 0.3333, 0.1652], ["Si", 0.6667, 0.6667, 0.1652], ["Si", 0.8333, 0.0, 0.1652], ["Si", 0.6667, 0.1667, 0.1652], ["Si", 0.8333, 0.5, 0.1652], ["Si", 0.0, 0.8333, 0.1652], ["Si", 0.0, 0.3333, 0.1652], ["C", 1.0, 0.5, 0.1789], ["C", 0.1667, 0.8333, 0.1789], ["C", 0.0, 0.0, 0.1789], ["C", 0.1667, 0.3333, 0.1789], ["C", 0.3333, 0.6667, 0.1789], ["C", 0.3333, 0.1667, 0.1789], ["C", 0.5, 0.5, 0.1789], ["C", 0.6667, 0.8333, 0.1789], ["C", 0.5, 1.0, 0.1789], ["C", 0.6667, 0.3333, 0.1789], ["C", 0.8333, 0.6667, 0.1789], ["C", 0.8333, 0.1667, 0.1789], ["Si", 1.0, 0.5, 0.2203], ["Si", 0.1667, 0.8333, 0.2203], ["Si", 0.0, 0.0, 0.2203], ["Si", 0.1667, 0.3333, 0.2203], ["Si", 0.3333, 0.6667, 0.2203], ["Si", 0.3333, 0.1667, 0.2203], ["Si", 0.5, 0.5, 0.2203], ["Si", 0.6667, 0.8333, 0.2203], ["Si", 0.5, 1.0, 0.2203], ["Si", 0.6667, 0.3333, 0.2203], ["Si", 0.8333, 0.6667, 0.2203], ["Si", 0.8333, 0.1667, 0.2203], ["C", 0.1667, 0.6667, 0.2341], ["C", 0.3333, 0.0, 0.2341], ["C", 0.1667, 0.1667, 0.2341], ["C", 0.3333, 0.5, 0.2341], ["C", 0.5, 0.8333, 0.2341], ["C", 0.5, 0.3333, 0.2341], ["C", 0.6667, 0.6667, 0.2341], ["C", 0.8333, 0.0, 0.2341], ["C", 0.6667, 0.1667, 0.2341], ["C", 0.8333, 0.5, 0.2341], ["C", 0.0, 0.8333, 0.2341], ["C", 0.0, 0.3333, 0.2341], ["H", 0.1667, 0.6667, 0.2575], ["H", 0.3333, 0.0, 0.2575], ["H", 0.1667, 0.1667, 0.2575], ["H", 0.3333, 0.5, 0.2575], ["H", 0.5, 0.8333, 0.2575], ["H", 0.5, 0.3333, 0.2575], ["H", 0.6667, 0.6667, 0.2575], ["H", 0.8333, 0.0, 0.2575], ["H", 0.6667, 0.1667, 0.2575], ["H", 0.8333, 0.5, 0.2575], ["H", 0.0, 0.8333, 0.2575], ["H", 0.0, 0.3333, 0.2575], ["O", 0.0294, 0.509, 0.9639], ["O", 0.4854, 0.9634, 0.7343], ["Ho", 0.4602, 0.2994, 0.9304], ["Ge", 0.9771, 0.345, 0.6495], ["O", 0.2159, 0.1458, 0.7661], ["O", 0.5911, 0.6004, 0.8505], ["Ho", 0.6579, 0.633, 0.7303], ["Ho", 0.0373, 0.4273, 0.7399], ["Ho", 0.5069, 0.8821, 0.9339], ["Ge", 0.3683, 0.8719, 0.6544], ["Ge", 0.1691, 0.9949, 0.945], ["O", 0.1652, 0.1915, 0.8618], ["Ho", 0.8056, 0.4979, 0.7897], ["O", 0.6736, 0.4784, 0.6836], ["O", 0.3637, 0.3768, 0.8035], ["O", 0.6661, 0.8412, 0.9627], ["O", 0.6533, 0.3304, 0.9629], ["O", 0.8633, 0.3318, 0.7741], ["O", 0.1211, 0.8758, 0.9108], ["O", 0.4802, 0.6759, 0.8122], ["O", 0.1722, 0.8505, 0.9644], ["Ho", 0.9423, 0.1419, 0.9317], ["O", 0.295, 0.7187, 0.9057], ["O", 0.5315, 0.9763, 0.855], ["Ge", 0.6737, 0.6118, 0.6576], ["Ge", 0.0255, 0.7125, 0.7396], ["Ge", 0.3027, 0.3597, 0.8763], ["O", 0.6107, 0.3972, 0.8184], ["O", 0.5241, 0.8822, 0.6812], ["O", 0.9137, 0.5579, 0.8332], ["O", 0.7059, 0.7333, 0.6859], ["O", 0.3295, 0.1746, 0.6346], ["O", 0.1459, 0.3143, 0.9635], ["Ho", 0.0091, 0.0473, 0.7347], ["Ho", 0.4552, 0.7173, 0.8639], ["Ge", 0.3914, 0.2832, 0.7744], ["O", 0.5179, 0.5098, 0.6364], ["O", 0.3366, 0.704, 0.6378], ["O", 0.4018, 0.5419, 0.7025], ["Ho", 0.8097, 0.961, 0.6667], ["O", 0.2625, 0.4892, 0.8601], ["Ge", 0.1449, 0.7369, 0.8959], ["O", 0.3538, 0.4323, 0.9119], ["O", 0.6684, 0.8158, 0.6332], ["O", 0.2733, 0.0411, 0.8245], ["O", 0.5675, 0.7513, 0.9032], ["O", 0.8879, 0.3579, 0.6819], ["O", 0.8263, 0.6619, 0.6351], ["Ho", 0.8462, 0.4845, 0.9388], ["O", 0.9444, 0.1113, 0.7775], ["O", 0.6846, 0.0417, 0.7992], ["O", 0.8399, 0.5791, 0.737], ["Ho", 0.4789, 0.0444, 0.8102], ["O", 0.2386, 0.5559, 0.7632], ["O", 0.1947, 0.8114, 0.8609], ["O", 0.8331, 0.1788, 0.9646], ["O", 0.9923, 0.9975, 0.6341], ["O", 0.4414, 0.3077, 0.8744], ["Ho", 0.3684, 0.722, 0.7168], ["O", 0.0296, 0.3336, 0.9056], ["Ge", 0.3837, 0.6944, 0.7824], ["O", 0.8199, 0.8427, 0.747], ["O", 0.4782, 0.0972, 0.9031], ["O", 0.302, 0.92, 0.6857], ["Ho", 0.3506, 0.0616, 0.7286], ["Ho", 0.6949, 0.4637, 0.8639], ["Ge", 0.8576, 0.1923, 0.7958], ["O", 0.1344, 0.3378, 0.6384], ["O", 0.9691, 0.2542, 0.8266], ["O", 0.6773, 0.493, 0.9115], ["Ho", 0.1157, 0.1336, 0.8144], ["Ho", 0.6465, 0.6598, 0.9347], ["O", 0.8412, 0.1721, 0.6352], ["O", 0.4953, 0.0104, 0.9664], ["O", 0.7197, 0.0556, 0.9076], ["O", 0.2206, 0.1322, 0.9176], ["Ge", 0.6131, 0.0359, 0.7059], ["O", 0.3387, 0.823, 0.7962], ["O", 0.9993, 0.5017, 0.6331], ["O", 0.496, 0.4861, 0.9633], ["O", 0.6688, 0.6147, 0.7854], ["O", 0.4867, 0.1891, 0.7714], ["O", 0.195, 0.8534, 0.6347], ["O", 0.5934, 0.1889, 0.6956], ["O", 0.0341, 0.6745, 0.777], ["Ho", 0.9973, 0.403, 0.8632], ["O", 0.7457, 0.2816, 0.8689], ["O", 0.6819, 0.328, 0.6359], ["O", 0.9599, 0.9008, 0.8131], ["O", 0.1313, 0.3062, 0.7227], ["Ge", 0.5409, 0.5277, 0.8149], ["O", 0.8312, 0.6605, 0.9621], ["Ho", 0.1725, 0.0238, 0.6639], ["Ho", 0.2782, 0.0586, 0.8752], ["Ge", 0.3136, 0.363, 0.7143], ["O", 0.0131, 0.9981, 0.962], ["O", 0.4481, 0.4027, 0.7437], ["Ge", 0.6272, 0.1066, 0.8832], ["O", 0.986, 0.568, 0.8965], ["O", 0.1173, 0.8984, 0.734], ["O", 0.1232, 0.6423, 0.7199], ["O", 0.9984, 0.0064, 0.6901], ["O", 0.5034, 0.0127, 0.6334], ["O", 0.3029, 0.2038, 0.7007], ["O", 0.5179, 0.7444, 0.7544], ["Ge", 0.7097, 0.3413, 0.6736], ["Ho", 0.2093, 0.4994, 0.9343], ["O", 0.7891, 0.0748, 0.7081], ["Ho", 0.0972, 0.7965, 0.8179], ["Ho", 0.7562, 0.8612, 0.789], ["O", 0.3548, 0.6805, 0.9637], ["O", 0.3228, 0.1463, 0.9663]]}, "structure_after_r2scan": {"lattice_angstrom": [[9.228, 5.328, 0.0], [-9.228, 5.328, 0.0], [0.0, 0.0, 45.72]], "sites_fractional": [["Si", 0.9999, 0.5043, 0.5973], ["Si", 0.1706, 0.8378, 0.5989], ["Si", 0.9988, 0.0006, 0.5995], ["Si", 0.1611, 0.3338, 0.6016], ["Si", 0.3339, 0.6734, 0.6015], ["Si", 0.3326, 0.1697, 0.6003], ["Si", 0.5026, 0.5017, 0.6006], ["Si", 0.6653, 0.8299, 0.599], ["Si", 0.4997, 0.0034, 0.5979], ["Si", 0.6676, 0.3327, 0.5999], ["Si", 0.8313, 0.6668, 0.5994], ["Si", 0.8309, 0.1633, 0.5979], ["C", 0.1682, 0.6696, 0.5856], ["C", 0.3338, 0.0039, 0.5848], ["C", 0.1651, 0.1702, 0.5865], ["C", 0.3321, 0.5019, 0.5891], ["C", 0.4996, 0.8346, 0.5858], ["C", 0.5014, 0.3349, 0.5866], ["C", 0.6656, 0.665, 0.5849], ["C", 0.8319, 0.9989, 0.5853], ["C", 0.6673, 0.1679, 0.5854], ["C", 0.8318, 0.5009, 0.5856], ["C", 0.0003, 0.8335, 0.5864], ["C", 0.998, 0.3339, 0.5855], ["Si", 0.1675, 0.6676, 0.5443], ["Si", 0.3332, 0.0008, 0.5441], ["Si", 0.1663, 0.1677, 0.5449], ["Si", 0.333, 0.5002, 0.5455], ["Si", 0.4995, 0.8329, 0.5445], ["Si", 0.5005, 0.3336, 0.5449], ["Si", 0.6664, 0.6658, 0.5442], ["Si", 0.833, 0.9997, 0.5442], ["Si", 0.6666, 0.1668, 0.5441], ["Si", 0.8324, 0.5, 0.5443], ["Si", 0.0001, 0.8332, 0.5447], ["Si", 0.9998, 0.3329, 0.5442], ["C", 0.1667, 0.5, 0.5307], ["C", 0.3333, 0.8333, 0.5307], ["C", 0.1667, 1.0, 0.5307], ["C", 0.3333, 0.3333, 0.5307], ["C", 0.5, 0.6667, 0.5307], ["C", 0.5, 0.1667, 0.5307], ["C", 0.6667, 0.5, 0.5307], ["C", 0.8333, 0.8333, 0.5307], ["C", 0.6667, 1.0, 0.5307], ["C", 0.8333, 0.3333, 0.5307], ["C", 0.0, 0.6667, 0.5307], ["C", 0.0, 0.1667, 0.5307], ["Si", 0.1667, 0.5, 0.4893], ["Si", 0.3333, 0.8333, 0.4893], ["Si", 0.1667, 1.0, 0.4893], ["Si", 0.3333, 0.3333, 0.4893], ["Si", 0.5, 0.6667, 0.4893], ["Si", 0.5, 0.1667, 0.4893], ["Si", 0.6667, 0.5, 0.4893], ["Si", 0.8333, 0.8333, 0.4893], ["Si", 0.6667, 1.0, 0.4893], ["Si", 0.8333, 0.3333, 0.4893], ["Si", 0.0, 0.6667, 0.4893], ["Si", 0.0, 0.1667, 0.4893], ["C", 0.1667, 0.6667, 0.4755], ["C", 0.3333, 0.0, 0.4755], ["C", 0.1667, 0.1667, 0.4755], ["C", 0.3333, 0.5, 0.4755], ["C", 0.5, 0.8333, 0.4755], ["C", 0.5, 0.3333, 0.4755], ["C", 0.6667, 0.6667, 0.4755], ["C", 0.8333, 0.0, 0.4755], ["C", 0.6667, 0.1667, 0.4755], ["C", 0.8333, 0.5, 0.4755], ["C", 0.0, 0.8333, 0.4755], ["C", 0.0, 0.3333, 0.4755], ["Si", 0.1667, 0.6667, 0.4342], ["Si", 0.3333, 0.0, 0.4342], ["Si", 0.1667, 0.1667, 0.4342], ["Si", 0.3333, 0.5, 0.4342], ["Si", 0.5, 0.8333, 0.4342], ["Si", 0.5, 0.3333, 0.4342], ["Si", 0.6667, 0.6667, 0.4342], ["Si", 0.8333, 0.0, 0.4342], ["Si", 0.6667, 0.1667, 0.4342], ["Si", 0.8333, 0.5, 0.4342], ["Si", 0.0, 0.8333, 0.4342], ["Si", 0.0, 0.3333, 0.4342], ["C", 1.0, 0.5, 0.4205], ["C", 0.1667, 0.8333, 0.4205], ["C", 0.0, 0.0, 0.4205], ["C", 0.1667, 0.3333, 0.4205], ["C", 0.3333, 0.6667, 0.4205], ["C", 0.3333, 0.1667, 0.4205], ["C", 0.5, 0.5, 0.4205], ["C", 0.6667, 0.8333, 0.4205], ["C", 0.5, 1.0, 0.4205], ["C", 0.6667, 0.3333, 0.4205], ["C", 0.8333, 0.6667, 0.4205], ["C", 0.8333, 0.1667, 0.4205], ["Si", 1.0, 0.5, 0.3791], ["Si", 0.1667, 0.8333, 0.3791], ["Si", 0.0, 0.0, 0.3791], ["Si", 0.1667, 0.3333, 0.3791], ["Si", 0.3333, 0.6667, 0.3791], ["Si", 0.3333, 0.1667, 0.3791], ["Si", 0.5, 0.5, 0.3791], ["Si", 0.6667, 0.8333, 0.3791], ["Si", 0.5, 1.0, 0.3791], ["Si", 0.6667, 0.3333, 0.3791], ["Si", 0.8333, 0.6667, 0.3791], ["Si", 0.8333, 0.1667, 0.3791], ["C", 0.1667, 0.6667, 0.3653], ["C", 0.3333, 0.0, 0.3653], ["C", 0.1667, 0.1667, 0.3653], ["C", 0.3333, 0.5, 0.3653], ["C", 0.5, 0.8333, 0.3653], ["C", 0.5, 0.3333, 0.3653], ["C", 0.6667, 0.6667, 0.3653], ["C", 0.8333, 0.0, 0.3653], ["C", 0.6667, 0.1667, 0.3653], ["C", 0.8333, 0.5, 0.3653], ["C", 0.0, 0.8333, 0.3653], ["C", 0.0, 0.3333, 0.3653], ["H", 0.1667, 0.6667, 0.3419], ["H", 0.3333, 0.0, 0.3419], ["H", 0.1667, 0.1667, 0.3419], ["H", 0.3333, 0.5, 0.3419], ["H", 0.5, 0.8333, 0.3419], ["H", 0.5, 0.3333, 0.3419], ["H", 0.6667, 0.6667, 0.3419], ["H", 0.8333, 0.0, 0.3419], ["H", 0.6667, 0.1667, 0.3419], ["H", 0.8333, 0.5, 0.3419], ["H", 0.0, 0.8333, 0.3419], ["H", 0.0, 0.3333, 0.3419], ["Si", 0.0082, 0.4999, 0.9998], ["Si", 0.1692, 0.8344, 0.0008], ["Si", 0.0009, 0.9972, 0.9998], ["Si", 0.1617, 0.3266, 0.9994], ["Si", 0.3389, 0.6682, 0.9995], ["Si", 0.3318, 0.1609, 0.0022], ["Si", 0.4965, 0.4937, 0.9994], ["Si", 0.6667, 0.8344, 0.999], ["Si", 0.4994, 0.0006, 0.0009], ["Si", 0.6622, 0.3276, 0.9992], ["Si", 0.8333, 0.6641, 0.9988], ["Si", 0.832, 0.1696, 0.0002], ["C", 0.171, 0.6682, 0.0133], ["C", 0.3328, 0.9975, 0.0155], ["C", 0.1651, 0.1632, 0.0139], ["C", 0.3312, 0.4964, 0.0127], ["C", 0.5024, 0.8336, 0.0139], ["C", 0.4986, 0.3303, 0.0138], ["C", 0.6657, 0.6647, 0.0122], ["C", 0.8349, 0.0002, 0.0123], ["C", 0.666, 0.1665, 0.0143], ["C", 0.8349, 0.4974, 0.0119], ["C", 0.9986, 0.8305, 0.0132], ["C", 0.0006, 0.3324, 0.0143], ["Si", 0.1678, 0.6671, 0.0548], ["Si", 0.3332, 0.9993, 0.0558], ["Si", 0.1659, 0.166, 0.0552], ["Si", 0.3327, 0.4992, 0.0545], ["Si", 0.5004, 0.8332, 0.0549], ["Si", 0.4998, 0.3327, 0.0551], ["Si", 0.6663, 0.6663, 0.0544], ["Si", 0.8336, 1.0, 0.0545], ["Si", 0.6666, 0.167, 0.0551], ["Si", 0.8336, 0.4991, 0.0543], ["Si", 0.9994, 0.8328, 0.0549], ["Si", 0.0001, 0.3333, 0.0551], ["C", 0.1667, 0.5, 0.0687], ["C", 0.3333, 0.8333, 0.0687], ["C", 0.1667, 1.0, 0.0687], ["C", 0.3333, 0.3333, 0.0687], ["C", 0.5, 0.6667, 0.0687], ["C", 0.5, 0.1667, 0.0687], ["C", 0.6667, 0.5, 0.0687], ["C", 0.8333, 0.8333, 0.0687], ["C", 0.6667, 1.0, 0.0687], ["C", 0.8333, 0.3333, 0.0687], ["C", 0.0, 0.6667, 0.0687], ["C", 0.0, 0.1667, 0.0687], ["Si", 0.1667, 0.5, 0.1101], ["Si", 0.3333, 0.8333, 0.1101], ["Si", 0.1667, 1.0, 0.1101], ["Si", 0.3333, 0.3333, 0.1101], ["Si", 0.5, 0.6667, 0.1101], ["Si", 0.5, 0.1667, 0.1101], ["Si", 0.6667, 0.5, 0.1101], ["Si", 0.8333, 0.8333, 0.1101], ["Si", 0.6667, 1.0, 0.1101], ["Si", 0.8333, 0.3333, 0.1101], ["Si", 0.0, 0.6667, 0.1101], ["Si", 0.0, 0.1667, 0.1101], ["C", 0.1667, 0.6667, 0.1239], ["C", 0.3333, 0.0, 0.1239], ["C", 0.1667, 0.1667, 0.1239], ["C", 0.3333, 0.5, 0.1239], ["C", 0.5, 0.8333, 0.1239], ["C", 0.5, 0.3333, 0.1239], ["C", 0.6667, 0.6667, 0.1239], ["C", 0.8333, 0.0, 0.1239], ["C", 0.6667, 0.1667, 0.1239], ["C", 0.8333, 0.5, 0.1239], ["C", 0.0, 0.8333, 0.1239], ["C", 0.0, 0.3333, 0.1239], ["Si", 0.1667, 0.6667, 0.1652], ["Si", 0.3333, 0.0, 0.1652], ["Si", 0.1667, 0.1667, 0.1652], ["Si", 0.3333, 0.5, 0.1652], ["Si", 0.5, 0.8333, 0.1652], ["Si", 0.5, 0.3333, 0.1652], ["Si", 0.6667, 0.6667, 0.1652], ["Si", 0.8333, 0.0, 0.1652], ["Si", 0.6667, 0.1667, 0.1652], ["Si", 0.8333, 0.5, 0.1652], ["Si", 0.0, 0.8333, 0.1652], ["Si", 0.0, 0.3333, 0.1652], ["C", 1.0, 0.5, 0.1789], ["C", 0.1667, 0.8333, 0.1789], ["C", 0.0, 0.0, 0.1789], ["C", 0.1667, 0.3333, 0.1789], ["C", 0.3333, 0.6667, 0.1789], ["C", 0.3333, 0.1667, 0.1789], ["C", 0.5, 0.5, 0.1789], ["C", 0.6667, 0.8333, 0.1789], ["C", 0.5, 1.0, 0.1789], ["C", 0.6667, 0.3333, 0.1789], ["C", 0.8333, 0.6667, 0.1789], ["C", 0.8333, 0.1667, 0.1789], ["Si", 1.0, 0.5, 0.2203], ["Si", 0.1667, 0.8333, 0.2203], ["Si", 0.0, 0.0, 0.2203], ["Si", 0.1667, 0.3333, 0.2203], ["Si", 0.3333, 0.6667, 0.2203], ["Si", 0.3333, 0.1667, 0.2203], ["Si", 0.5, 0.5, 0.2203], ["Si", 0.6667, 0.8333, 0.2203], ["Si", 0.5, 1.0, 0.2203], ["Si", 0.6667, 0.3333, 0.2203], ["Si", 0.8333, 0.6667, 0.2203], ["Si", 0.8333, 0.1667, 0.2203], ["C", 0.1667, 0.6667, 0.2341], ["C", 0.3333, 0.0, 0.2341], ["C", 0.1667, 0.1667, 0.2341], ["C", 0.3333, 0.5, 0.2341], ["C", 0.5, 0.8333, 0.2341], ["C", 0.5, 0.3333, 0.2341], ["C", 0.6667, 0.6667, 0.2341], ["C", 0.8333, 0.0, 0.2341], ["C", 0.6667, 0.1667, 0.2341], ["C", 0.8333, 0.5, 0.2341], ["C", 0.0, 0.8333, 0.2341], ["C", 0.0, 0.3333, 0.2341], ["H", 0.1667, 0.6667, 0.2575], ["H", 0.3333, 0.0, 0.2575], ["H", 0.1667, 0.1667, 0.2575], ["H", 0.3333, 0.5, 0.2575], ["H", 0.5, 0.8333, 0.2575], ["H", 0.5, 0.3333, 0.2575], ["H", 0.6667, 0.6667, 0.2575], ["H", 0.8333, 0.0, 0.2575], ["H", 0.6667, 0.1667, 0.2575], ["H", 0.8333, 0.5, 0.2575], ["H", 0.0, 0.8333, 0.2575], ["H", 0.0, 0.3333, 0.2575], ["O", 0.0287, 0.5056, 0.9639], ["O", 0.4871, 0.9492, 0.7333], ["Ho", 0.4593, 0.2937, 0.9306], ["Ge", 0.9726, 0.3408, 0.6489], ["O", 0.2083, 0.1293, 0.768], ["O", 0.5837, 0.5846, 0.8515], ["Ho", 0.6601, 0.6176, 0.7303], ["Ho", 0.0504, 0.4072, 0.7509], ["Ho", 0.5041, 0.8713, 0.9347], ["Ge", 0.3646, 0.8658, 0.6537], ["Ge", 0.1689, 0.9913, 0.9452], ["O", 0.1673, 0.1815, 0.8619], ["Ho", 0.8006, 0.4865, 0.7917], ["O", 0.6722, 0.4713, 0.6842], ["O", 0.3622, 0.361, 0.8043], ["O", 0.6647, 0.8359, 0.9626], ["O", 0.6517, 0.3281, 0.9631], ["O", 0.8524, 0.3157, 0.7793], ["O", 0.1208, 0.8686, 0.911], ["O", 0.4872, 0.6727, 0.8128], ["O", 0.1706, 0.8476, 0.9648], ["Ho", 0.9353, 0.1332, 0.9333], ["O", 0.2975, 0.7142, 0.9063], ["O", 0.5261, 0.9668, 0.8565], ["Ge", 0.6701, 0.6041, 0.658], ["Ge", 0.0284, 0.6915, 0.7425], ["Ge", 0.3004, 0.3496, 0.8771], ["O", 0.6063, 0.3838, 0.8193], ["O", 0.5227, 0.8759, 0.6801], ["O", 0.9024, 0.5549, 0.835], ["O", 0.7005, 0.7243, 0.6867], ["O", 0.3253, 0.1704, 0.6352], ["O", 0.1433, 0.3108, 0.9638], ["Ho", 0.0048, 0.0283, 0.7361], ["Ho", 0.4535, 0.7052, 0.8649], ["Ge", 0.3867, 0.2628, 0.7755], ["O", 0.5147, 0.5065, 0.6368], ["O", 0.3334, 0.6982, 0.6379], ["O", 0.4004, 0.5223, 0.7028], ["Ho", 0.8141, 0.9533, 0.667], ["O", 0.2588, 0.4798, 0.8613], ["Ge", 0.1452, 0.729, 0.8966], ["O", 0.3505, 0.4236, 0.9127], ["O", 0.6697, 0.8158, 0.6337], ["O", 0.2666, 0.0273, 0.8255], ["O", 0.5675, 0.7427, 0.9035], ["O", 0.881, 0.3495, 0.6809], ["O", 0.824, 0.6594, 0.6357], ["Ho", 0.844, 0.4825, 0.94], ["O", 0.9441, 0.1082, 0.7783], ["O", 0.6761, 0.0166, 0.8014], ["O", 0.8405, 0.5718, 0.7386], ["Ho", 0.4681, 0.0213, 0.8113], ["O", 0.2034, 0.5012, 0.7833], ["O", 0.1904, 0.8013, 0.8615], ["O", 0.8315, 0.1803, 0.965], ["O", 0.9952, 0.9971, 0.635], ["O", 0.4406, 0.2996, 0.8755], ["Ho", 0.3708, 0.7104, 0.7128], ["O", 0.0286, 0.3191, 0.9059], ["Ge", 0.3622, 0.6664, 0.7859], ["O", 0.8029, 0.8311, 0.7481], ["O", 0.4778, 0.0959, 0.9036], ["O", 0.2941, 0.9008, 0.6864], ["Ho", 0.345, 0.0388, 0.729], ["Ho", 0.6905, 0.4526, 0.8646], ["Ge", 0.8469, 0.1712, 0.799], ["O", 0.1313, 0.3353, 0.6387], ["O", 0.9556, 0.2256, 0.8303], ["O", 0.6778, 0.4885, 0.9118], ["Ho", 0.1123, 0.1224, 0.8152], ["Ho", 0.6437, 0.6516, 0.9354], ["O", 0.8387, 0.1664, 0.6352], ["O", 0.4942, 0.0041, 0.9661], ["O", 0.7157, 0.0473, 0.9089], ["O", 0.2231, 0.1257, 0.9174], ["Ge", 0.6138, 0.0279, 0.7049], ["O", 0.3264, 0.8038, 0.7985], ["O", 0.9978, 0.4998, 0.6333], ["O", 0.4939, 0.481, 0.9634], ["O", 0.6658, 0.6031, 0.7863], ["O", 0.474, 0.1609, 0.7727], ["O", 0.1934, 0.8508, 0.6349], ["O", 0.5902, 0.1791, 0.6953], ["O", 0.0277, 0.6547, 0.7801], ["Ho", 0.9952, 0.3878, 0.8649], ["O", 0.7455, 0.2737, 0.87], ["O", 0.6771, 0.3252, 0.6358], ["O", 0.9541, 0.8909, 0.8138], ["O", 0.1369, 0.2938, 0.7273], ["Ge", 0.5364, 0.5143, 0.8156], ["O", 0.8297, 0.6572, 0.9623], ["Ho", 0.1719, 0.0163, 0.664], ["Ho", 0.2781, 0.0502, 0.876], ["Ge", 0.3145, 0.3461, 0.7159], ["O", 0.0124, 0.9959, 0.962], ["O", 0.4503, 0.3842, 0.7449], ["Ge", 0.6248, 0.099, 0.8843], ["O", 0.9919, 0.5561, 0.8987], ["O", 0.1147, 0.8775, 0.7368], ["O", 0.137, 0.6188, 0.7279], ["O", 0.9965, 0.9849, 0.6919], ["O", 0.4995, 0.0109, 0.6338], ["O", 0.2981, 0.184, 0.7024], ["O", 0.4634, 0.6965, 0.7536], ["Ge", 0.7056, 0.3325, 0.6732], ["Ho", 0.2038, 0.4912, 0.9345], ["O", 0.7886, 0.0636, 0.7073], ["Ho", 0.0885, 0.7846, 0.8196], ["Ho", 0.7515, 0.8448, 0.7914], ["O", 0.3526, 0.6727, 0.9636], ["O", 0.3218, 0.144, 0.9663]]}, "definitions": "The barrier for holes is the channel's valence edge less the insulator's, and that for electrons is the insulator's conduction edge less the channel's. By our own rule, the glass's valence edge passes over one filled level for every 20 anions, which in oxides usually puts it 0.2 to 0.7 eV under the highest, and with nitrogen can put it further. Its conduction edge passes over up to as many empty levels that are spread over fewer than ten atoms.", "run_times": ["r²SCAN and HSE06 on the channel's crystal in our DFT code (8 atoms): 8 s on 16 vCPUs (Intel Xeon).", "melt, quench and vibrations of the glass with PET-MAD, 6 runs (108 atoms): 1,065 to 2,475 s each on 4 vCPUs (AMD EPYC, Intel Xeon).", "r²SCAN relaxation of the glass in our DFT code, 6 runs (108 atoms): 215 to 814 s each on 16 vCPUs (Intel Xeon).", "levels of the glass in our DFT code, once with HSE06 and twice with dielectric-dependent PBE0, 6 runs (108 atoms): 336 to 1,143 s each on 16 vCPUs (AMD EPYC, Intel Xeon).", "melt and quench of the insulator on the channel with PET-MAD, 10 runs (280 atoms): 883 to 1,682 s each on 16 vCPUs (AMD EPYC, Intel Xeon).", "r²SCAN relaxation of the stack in our DFT code, 10 runs (376 atoms): 383 to 910 s each on 16 vCPUs (Intel Xeon)."]}